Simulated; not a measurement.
{"formula": "LaYAsTe", "space_group": "R3m", "property": "optical response and colour of a metal", "method": {"name": "r²SCAN+rVV10", "program": "dft", "known_error": "In our tests on 21 metals, its reflectance near 633 nm missed the measured one by 4 percentage points in the median, but by 19 to 28 in copper, TiN and AuAl₂, and in an earlier test by 38 in VN."}, "notes": ["The spectrum is that of independent particles, without local fields or spin–orbit coupling. The free electrons' damping isn't calculated, but taken as 0.1 eV. The transitions between bands are smeared by 0.1 eV, and their lifetimes, which would smooth peaks and dips, are left out.", "A reflectance is a flat surface's at normal incidence, and the colour is that of its mirror reflection in daylight. They and ε are means over polarisations. The film is free-standing and has that mean ε, and the sunlight is AM1.5G. The sphere is far smaller than the wavelength, and a value for a range is a mean over photon energy.", "r²SCAN+rVV10 misplaces the f levels of La, so the transitions from or to them are unreliable.", "The lowest plasmon is taken as the first energy at which ε₁ rises through zero with an ε₂ under 2, or under 5 if that zero is sharp. The strongest peak of energy loss can lie far higher."], "structure": {"cell": {"a": 4.297, "c": 21.761}, "sites": [["La", "3a", 0, 0, 0], ["Y", "3a", 0, 0, 0.4808], ["As", "3a", 0, 0, 0.7457], ["Te", "3a", 0, 0, 0.2354]], "relaxed_in": "r²SCAN+rVV10", "starting_structure": "a calculated one from the Alexandria database"}, "values": {"unscreened_plasma_energy_of_free_electrons_eV": 3.82, "least_unscreened_plasma_energy_over_polarisations_eV": 3.23, "polarisation_of_plasmon_and_onset": "across c", "lowest_plasmon_eV": 1.46, "interband_onset_eV": null, "width_of_clear_window_above_plasmon_eV": 0.0, "reflectance_percent": {"450 nm": 31, "550 nm": 27, "633 nm": 21, "650 nm": 19}, "permittivity_at_633_nm": {"ε1": 6.8, "ε2": 2.0}, "interband_ε2": {"0.5 eV": 8.7, "0.75 eV": 3.6, "1 eV": 9.2, "1.25 eV": 3.2, "1.5 eV": 1.8, "2 eV": 2.1, "3 eV": 6.6, "5 eV": 9.7}, "colour_CIELAB": {"L*": 58, "a*": -4, "b*": -6, "C*": 7}, "sunlight_absorbed_by_an_opaque_piece_percent": 63, "daylight_through_a_10_nm_film_percent": 61, "width_of_hyperbolic_range_eV": 0.06, "absorption_of_a_small_sphere_in_water_um2_per_um3": {"400 to 700 nm": 8.4, "700 to 1350 nm": 17}, "mean_interband_ε2_from_800_to_2500_nm": 5.1}, "ground_state": {"method": "r²SCAN+rVV10", "program": "dft", "energy_above_hull_meV_per_atom": 13, "magnetic_order": "none"}, "notes_on_the_results": {"notes": ["The free electrons' plasma energy is 3.82 eV (4.1 across c and 3.2 along c). The plasmon is given for light polarised across c, where the crystal conducts best. With the transitions between bands, the lowest plasmon lies at 1.46 eV, where that polarisation's ε₁ rises through zero and ε₂, with the free electrons' part, is 1.5. By axis, the lowest plasmons are: 1.46 eV across c and 0.70 eV along c.", "Up to 8 eV, the mean ε₂ of the transitions between bands has local peaks of 11 at 1.0 eV and 10 at 4.4 eV. For light polarised across c, the ε₂ of the transitions between bands is already over 1 at 0.3 eV, the lowest energy that is looked at, so no onset is given. But it falls under 1 higher up. Counting only energies below 5 eV, it stays there longest from 1.47 eV, and that stretch ends at 1.75 eV. It is over 1 at the plasmon, so no clear window, in which it would stay under 1, opens there.", "Between 0.5 and 5 eV, a small sphere of it in water absorbs with its most prominent peak at 1.29 eV, where its cross-section for each volume is 47 μm² per μm³ and ε is −3.1 + 2.2i for the polarisation that absorbs most. The sphere's plasmon needs ε₁ near −3.5 and a small ε₂.", "From 0.75 eV to 0.81 eV the crystal is hyperbolic: ε₁ is negative for one polarisation and positive for another, and in both larger in size than ε₂. The loss matters least at 0.76 eV, where ε is −22 + 7.5i across c and 7.2 + 6.0i along c. Its lower end is set by the positive ε₁, and just beyond it ε is 4.9 + 5.2i along c. Its upper end is set by the positive ε₁, and just beyond it ε is 12 + 13i along c."]}, "run_times": {"this_property": ["r²SCAN+rVV10 single point with independent-particle optics (4 atoms, 500 k-points, 77 bands, k·p interpolation between the k-points): 43 s on 4 vCPUs (AMD EPYC)."]}}